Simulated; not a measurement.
{"formula": "Cs2NaIrH6", "space_group": "P-3m1", "property": "band gap under pressure", "method": {"name": "r²SCAN, from cells of slightly less and more volume with the shape and atoms relaxed, at 0 K", "program": "dft", "known_error": "In our tests of r²SCAN on nine mostly stiff crystals without moments, the gap's dE/d ln V was on average 1.0 eV from the measured one and its dE/dP 7 meV per GPa, though a soft crystal's error per GPa can be many times that."}, "notes": ["The slopes leave out spin–orbit coupling, which can change them.", "The remaining notes are on the crystal's structure and ground state.", "The gap in r²SCAN is typically 20 to 30% too narrow, by our tests.", "With spin–orbit coupling a gap in r²SCAN is usually too narrow, so it needn't be nearer the real one than the gap without."], "structure": {"cell": {"a": 6.338, "c": 5.601}, "sites": [["Cs", "2d", "1/3", "2/3", 0.2954], ["Na", "1a", 0, 0, 0], ["Ir", "1b", 0, 0, 0.5], ["H", "6i", 0.1269, 0.8731, 0.6694]], "relaxed_in": "r²SCAN", "starting_structure": "a guess, made by putting other elements into another crystal's structure, and relaxing or resizing it with learned potentials"}, "values": {"gap_slope_with_pressure_meV_per_GPa": 363, "gap_slope_with_log_volume_eV": -4.45, "least_direct_gap_slope_with_log_volume_eV": -4.45, "hydrostatic_bulk_modulus_GPa": 12.2}, "ground_state": {"method": "r²SCAN", "program": "dft", "energy_above_hull_meV_per_atom": 0, "band_gap_eV": 3.02, "band_gap_with_spin_orbit_eV": 2.67, "magnetic_order": "none"}, "notes_on_the_results": {"notes": ["With 2% less and more volume (steps of 0.02 in ln V), and the shape and atoms relaxed, the pressure changes by +0.25 and −0.24 GPa, which is a bulk modulus of 12.2 GPa. Each 1% of volume changes a by 0.36% and c by 0.28%.", "The r²SCAN gap changes by +92 meV when squeezed and by −86 meV when stretched, so dE/d ln V is −4.45 eV and dE/dP is 363.2 meV per GPa.", "The gap stays direct, so the least direct gap has nearly the same slope."]}, "run_times": {"this_property": ["r²SCAN relaxation in a fixed cell, 5 runs (10 atoms, 243 k-points): from 7 s to 11 s (both of those: 2 steps) on 16 vCPUs (Intel Xeon), summing to 44 s.", "r²SCAN single point with band energies, 3 runs (10 atoms, bands at 50 k-points): from 13 s (48 k-points) to 15 s (4×4×4 k-mesh) on 4 vCPUs (Intel Xeon), summing to 43 s.", "Together these used 15 vCPU-minutes."]}}